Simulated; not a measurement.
{"formula": "CuMn2V3(PO4)6", "space_group": "P1", "property": "refractive index and optical absorption", "method": {"name": "r²SCAN+U by independent particles, moved to HSE06's gap, without excitons, local fields, phonons or spin–orbit coupling", "program": "dft", "known_error": "We have no test on magnets, and in our tests on 54 other crystals with direct gaps over 1.2 eV, it missed the refractive index measured below the gap by 3% on average."}, "notes": ["HSE06 can hold up moments and open a false gap in a compound that is really a metal, as many with one d electron or a mixed valence are.", "The onsets share the error of HSE06's gap. In our tests on 44 magnetic insulators of 3d metals, HSE06 missed the measured gap, mostly an edge of absorption, by 0.7 eV on average, and was usually too wide.", "The remaining notes are on the crystal's structure and ground state.", "r²SCAN binds monovalent Cu in oxides too weakly against divalent Cu and the metal, by about 0.1 eV for each Cu atom in our test against measurement. So it makes Cu₂O unstable against CuO and Cu, though the real one is stable.", "r²SCAN+U can choose the wrong magnetic order, or give one to a crystal that really has none.", "With a U, an order of the d orbitals can distort a crystal far more than it really does."], "caution": "Some of these results are doubtful; see the notes after them.", "structure": {"cell": {"a": 8.428, "b": 8.435, "c": 8.491, "alpha": 90.81, "beta": 119.24, "gamma": 119.08}, "sites": [["Cu", "1a", 0, 0, 0], ["Mn", "1a", 0.289, 0.8671, 0.1457], ["Mn", "1a", 0.2895, 0.3618, 0.6496], ["V", "1a", 0.0027, 0.5053, 0.5082], ["V", "1a", 0.5822, 0.7205, 0.2928], ["V", "1a", 0.5859, 0.2158, 0.7967], ["P", "1a", 0.0839, 0.9062, 0.6897], ["P", "1a", 0.0948, 0.4042, 0.9081], ["P", "1a", 0.4992, 0.8127, 0.6058], ["P", "1a", 0.5119, 0.3246, 0.4086], ["P", "1a", 0.7932, 0.607, 0.1103], ["P", "1a", 0.7976, 0.1098, 0.1918], ["O", "1a", 0.1026, 0.9079, 0.8778], ["O", "1a", 0.1138, 0.7512, 0.6429], ["O", "1a", 0.1264, 0.2491, 0.9579], ["O", "1a", 0.1265, 0.4389, 0.7426], ["O", "1a", 0.2687, 0.1019, 0.7113], ["O", "1a", 0.2691, 0.6003, 0.0736], ["O", "1a", 0.2949, 0.6181, 0.5622], ["O", "1a", 0.3596, 0.1368, 0.2491], ["O", "1a", 0.4743, 0.3056, 0.5705], ["O", "1a", 0.4803, 0.8117, 0.4147], ["O", "1a", 0.4871, 0.9847, 0.6527], ["O", "1a", 0.4915, 0.4884, 0.3486], ["O", "1a", 0.6138, 0.9418, 0.2025], ["O", "1a", 0.617, 0.4432, 0.9148], ["O", "1a", 0.6641, 0.6698, 0.1423], ["O", "1a", 0.6707, 0.1686, 0.0297], ["O", "1a", 0.6952, 0.8245, 0.7617], ["O", "1a", 0.7489, 0.3822, 0.4952], ["O", "1a", 0.8655, 0.8699, 0.525], ["O", "1a", 0.8689, 0.3614, 0.8495], ["O", "1a", 0.8849, 0.528, 0.2667], ["O", "1a", 0.9335, 0.0613, 0.1654], ["O", "1a", 0.9569, 0.2703, 0.3892], ["O", "1a", 0.9829, 0.7674, 0.1108]], "relaxed_in": "r²SCAN+U (U = 1.7 eV on Mn and 1 eV on V)", "starting_structure": "a calculated one from the Materials Project"}, "values": {"refractive_index_at_long_wavelengths": 1.88, "electronic_permittivity": 3.53, "refractive_index_at_589_nm": 1.98, "refractive_index_at_589_nm_by_polarisation": {"at 15° from c": 1.94, "at 17° from b": 1.96, "nearly perpendicular to the bc plane": 2.04}, "birefringence_at_long_wavelengths": 0.052, "birefringence_at_589_nm": 0.1, "abbe_number": null, "onset_of_direct_absorption_at_1_per_μm_eV": 2.39, "onset_above_band_gap_eV": 0.01, "onset_of_direct_absorption_at_10_per_μm_eV": 2.74, "direct_absorption_at_589_nm_per_μm": 0, "efficiency_of_an_ideal_solar_cell_0.5_μm_thick_by_direct_absorption_percent": 9.5}, "ground_state": {"method": "r²SCAN+U", "program": "dft", "energy_above_hull_meV_per_atom": 31, "magnetic_order": "antiferromagnetic", "kind_of_order_is_decided_in_this_method": false}, "notes_on_the_results": {"notes": ["Every transition is moved up by 1.95 eV, which makes the least direct gap 2.39 eV, as in HSE06. That is also its band gap, to within 0.02 eV.", "The transition across r²SCAN+U's least direct gap is forbidden or nearly so: its Kane energy 2|p|²/m is under 0.01 eV. No transition at that point up to 3.0 eV higher has a mean Kane energy of 1 eV.", "Some polarisation reaches 1 per μm at 2.39 eV, and at 3.05 eV all of them do, a spread of 0.66 eV. The first polarisation lies at 31° from a and the last at 33° from a, 54° apart. In between, the strongest absorption falls back to 0.00 per μm, at 2.93 eV.", "Up to 9 eV, the mean ε₂, smoothed by 0.1 eV, has peaks of 0.77 at 2.8 eV, 0.89 at 3.4 eV, 2.4 at 5.0 eV and 2.3 at 5.7 eV.", "The mean index rises by 0.0221 from 656 to 486 nm, for an Abbe number of 44.2, which doesn't count, since the crystal absorbs at or near those wavelengths.", "Sunlight (AM1.5G) offers 7.8 mA/cm² above the band gap of 2.38 eV, of which a film 500 nm thick on a mirror, with no reflection at its front, absorbs 5.0. With only the radiative loss of a perfect absorber with that gap, a film's efficiency would be 9.5%. That is as uncertain as the absorption near the edge.", "The shift exceeds the gap that it corrects, so the strength of the absorption near the edge is uncertain. Where that absorption is strong, the index is uncertain too, even at long wavelengths. In a magnet one shift for all transitions is crude, and those within an ion's own shell, which colour many such crystals, are missing.", "The remaining notes are on the crystal's structure and ground state.", "The crystal's relaxation began in space group R3 with 36 atoms in the primitive cell, and didn't keep that symmetry.", "The magnetic order is undecided, since the lowest states are too close to rank with confidence.", "The gap depends on the order: in r²SCAN+U and on the same k-points, another state, with a net moment of 12.0 μB per formula unit, has a gap that is 0.12 eV narrower.", "The crystal has moments on Cu, which has no U, and in our tests on such compounds the gap in r²SCAN+U was typically a third of HSE06's."]}, "run_times": {"this_property": ["HSE06 single point with band energies (72 atoms, 4 k-points, bands at 7 k-points, spin-polarised): 3.1 min on 32 vCPUs (AMD EPYC).", "r²SCAN+U single point with independent-particle optics (72 atoms, 64 k-points, 507 bands, k·p interpolation between the k-points, spin-polarised): 8.0 min on 32 vCPUs (AMD EPYC).", "r²SCAN+U single point with independent-particle optics (72 atoms, 64 k-points, 1 k-point for the optics, 131 empty bands, spin-polarised): 18 min on 16 vCPUs (AMD EPYC).", "Together these used 11 vCPU-hours."]}}